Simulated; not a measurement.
{"formula": "Na3Cr3SnS8", "space_group": "R-3m", "property": "effective masses", "method": {"name": "r²SCAN without spin–orbit coupling or phonons, as the bare bands' conductivity masses, averaged over each edge's carriers at 300 K", "program": "The DFT code and BoltzTraP2 26.3.1", "known_error": "We have no test on magnets or on bands as narrow as its holes', whose masses depend strongly on the functional, and whose real carriers often hop as small polarons."}, "notes": ["A carrier's mass is the harmonic mean over directions.", "The distance to the next band is the least at one k-point, among the states within 0.1 eV of the edge.", "The masses are averaged over magnetic domains.", "The moments are held in their order, which a real crystal may have lost at 300 K. Another order, even of nearly the same energy, can halve or double a heavy mass.", "The remaining notes are on the crystal's structure and ground state.", "r²SCAN can choose the wrong magnetic order, or give one to a crystal that really has none."], "caution": "Some of these results are doubtful; see the notes after them.", "values": {"electron_mass_mₑ": 0.53, "electron_masses_by_direction_mₑ": {"in the ab plane": 0.39, "along c": 1.8}, "electron_density_of_states_mass_mₑ": 0.6, "effective_density_of_conduction_states_at_300_K_per_cm3": 1.2e+19, "distance_to_the_next_conduction_band_of_its_spin_eV": 0.5, "hole_mass_mₑ": 3.1, "hole_masses_by_direction_mₑ": {"in the ab plane": 2.4, "along c": 8.3}, "hole_density_of_states_mass_mₑ": 4.3, "effective_density_of_valence_states_at_300_K_per_cm3": 2.3e+20, "distance_to_the_next_valence_band_of_its_spin_eV": 0.0}, "structure": {"cell": {"a": 7.158, "c": 19.733}, "sites": [["Na", "9d", 0.5, 0, 0.5], ["Cr", "9e", 0.5, 0, 0], ["Sn", "3a", 0, 0, 0], ["S", "6c", 0, 0, 0.267], ["S", "18h", 0.1596, 0.8404, 0.5978]], "relaxed_in": "r²SCAN", "starting_structure": "a calculated one from the Alexandria database"}, "ground_state": {"method": "r²SCAN", "program": "dft", "energy_above_hull_meV_per_atom": 3, "magnetic_order": "antiferromagnetic"}, "notes_on_the_results": {"notes": ["HSE06 puts a band edge in another valley, so the masses may differ from these.", "The magnetic cell is twice as large as the crystal's primitive cell. That folds the bands, so the next band can be the same one, brought from another wavevector.", "The remaining notes are on the crystal's structure and ground state.", "In its magnetic order, a distortion shifts atoms by up to 0.02 Å, which is averaged out in the structure that is given.", "Without a U, the gap in r²SCAN of a compound with moments on an open d shell can be several times too narrow."]}, "run_times": {"this_property": ["r²SCAN single point with band energies, 6 runs (30 atoms, 100 k-points, spin-polarised): from 39 s (bands at 33 k-points) to 11 min (bands at 320 k-points) on 16 vCPUs, summing to 25 min.", "BoltzTraP2, band interpolation and Boltzmann transport (30 atoms, 20 bands, 632 irreducible k-points): 20 s on 4 vCPUs (AMD EPYC).", "Together these used 6.6 vCPU-hours."]}}